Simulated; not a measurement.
{"series": "Ru through openings in monolayer 1H-MoSe₂", "what_changes": "the opening", "about": "These values are gathered from the members' own records, and the series may have further members that aren't given here. A pair of members is compared in the methods that have both. The methods disagree on it if two put it in opposite orders, each by more than any stated margin, and it's otherwise too close to tell if one is within that margin. Signs are counted likewise. A percentage is null where the mean size is within the margin. Agreement between methods doesn't show that they're right.", "quantities": [{"quantity": "the barrier for one neutral atom to pass through, from where it lands on the upper face (0 where it falls into the opening; a low one can hide a deep trap, as it leaves out the energy to get away), in eV", "methods_and_checks": ["Plane-wave PAW DFT in our DFT code, on a neutral, free-standing sheet. r²SCAN+rVV10 (in TaS₂ and NbS₂, rev-vdW-DF2) relaxed the minima and paths, which the learned potential PET-MAD-S 1.6 proposed, and the other functionals are single points at its structures. The barriers are unchecked, as we found no measured one for a metal's passage through a known opening. Against related measurements, mostly on supported sheets or bulk crystals, r²SCAN+rVV10 missed two of our marks. Taking a top under the free atom's energy plus 0.3 eV as passable, it gave 4 of 5 reported outcomes (3 of them inferred with DFT's help), but not the only one that was blocked, Au at bilayer silica. For K on graphene it gave a binding 46% (0.46 eV) stronger, and a height just over 7% lower, than those on graphite, against marks of 25% and 7%. It met our marks on 6 bond lengths in graphene's holes (1.2% off on average; 4 are EXAFS fits of N-doped carbon powders) and on adatoms' sites and magnetism (5 of 6 right, but not Co's site). The search can miss a lower path or minimum. A second one, with other random starts and twice the effort, moved 5 of 58 random cases' barriers by over 0.1 eV: one down by 0.4 eV (53%), and four up by 8 to 14%. Another learned potential led DFT to a barrier over 0.1 eV lower in 2 of 27 (by 4 to 5%), and to such a deeper minimum in 1 of 28 (by 7% of its binding). Cells about twice as large moved 10 barriers by 0.05 eV on average (1.5% of their mean, but 45% of the smallest), and their binding energies by up to 7%, though the cases that depend most on the k-mesh weren't among them. In 4 cases VASP, on the same structures, differed by up to 0.02 eV in the barrier (at most 8%) and up to 0.13 eV in the binding energy (29% of that one)."], "members": [{"member": "O in place of one Se of the upper face", "note": "A trap lies on the path, out of which the atom has to climb about 1.6 eV in r²SCAN+rVV10, more than the barrier from above. On the way from below the atom meets a trap, out of which it has to climb about 1.5 eV in r²SCAN+rVV10, more than the barrier from that side. In r²SCAN+rVV10 the cell's moment is 2 μB at the upper landing and 0 at the top, so the barrier assumes that the spin changes freely on the way.", "r²SCAN+rVV10": 1.05, "HSE06+rVV10": 1.2, "rev-vdW-DF2": 0.67, "RPBE": 0.94}, {"member": "no defect", "r²SCAN+rVV10": 1.24, "HSE06+rVV10": 1.09, "rev-vdW-DF2": 1.0, "RPBE": 1.45}, {"member": "one Mo vacancy", "note": "From above the atom relaxes as far as it does from below, so no barrier was found on the way in. What holds it back is the depth of its minimum. Another drop stopped further out, at a height of 2.5 Å and 5.2 eV higher in r²SCAN+rVV10, and the hop in from there wasn't climbed. In r²SCAN+rVV10 the opening holds the atom 8.0 eV more tightly than the perfect sheet does, so getting away costs more than passing.", "r²SCAN+rVV10": 0.0}, {"member": "one Se vacancy in the upper face", "note": "On the way from below the atom meets a trap, out of which it has to climb about 1.4 eV in r²SCAN+rVV10, more than the barrier from that side. In r²SCAN+rVV10 the cell's moment is 2 μB at the upper landing and 0 at the top, so the barrier assumes that the spin changes freely on the way.", "r²SCAN+rVV10": 3.07, "HSE06+rVV10": 3.32, "rev-vdW-DF2": 2.61, "RPBE": 2.74}, {"member": "two Se vacancies, one in each face and as close as they can be", "note": "In r²SCAN+rVV10 the opening holds the atom 2.2 eV more tightly than the perfect sheet does, so getting away costs more than passing.", "r²SCAN+rVV10": 1.35, "HSE06+rVV10": 1.35, "rev-vdW-DF2": 1.17, "RPBE": 1.47}, {"member": "a vacancy of one Mo and three of its Se neighbours (cut from the upper face)", "note": "The lowest drop from below turned the rebuilt opening over, by moving one of its atoms across the sheet. The guest can pass without that, so the lower landing is taken instead as a minimum on the path, at about the same height, which has about the same energy in r²SCAN+rVV10 on the coarser k-mesh. A negative barrier means that those single points put the top's structure under the landing's, so that they show no barrier at that structure. In r²SCAN+rVV10 the cell's moment is 2 μB at the upper landing and 0 at the top, so the barrier assumes that the spin changes freely on the way. In r²SCAN+rVV10 the opening holds the atom 4.4 eV more tightly than the perfect sheet does, so getting away costs more than passing. The top is a crossing of two electronic states, and not a smooth saddle. Other functionals would put that crossing elsewhere, so their single points there are probably too low. At the top an electronic state lies 0.07 eV under the one that the band followed. Its energy is given, though the structure isn't that state's own saddle.", "r²SCAN+rVV10": 0.04, "HSE06+rVV10": 0.01, "rev-vdW-DF2": -0.1, "RPBE": -0.09}, {"member": "two neighbouring empty Se columns", "note": "In r²SCAN+rVV10 the cell's moment is 0 μB at the upper landing and 2 at the top, so the barrier assumes that the spin changes freely on the way. In r²SCAN+rVV10 the opening holds the atom 3.3 eV more tightly than the perfect sheet does, so getting away costs more than passing.", "r²SCAN+rVV10": 0.58, "HSE06+rVV10": 0.8, "rev-vdW-DF2": 0.47, "RPBE": 0.44}]}, {"quantity": "the atom's binding energy in the deepest minimum that was found at the opening with the sheet's atoms in their places, from the free atom (positive where it binds), in eV", "methods_and_checks": ["Plane-wave PAW DFT in our DFT code, on a neutral, free-standing sheet. r²SCAN+rVV10 (in TaS₂ and NbS₂, rev-vdW-DF2) relaxed the minima and paths, which the learned potential PET-MAD-S 1.6 proposed, and the other functionals are single points at its structures. The barriers are unchecked, as we found no measured one for a metal's passage through a known opening. Against related measurements, mostly on supported sheets or bulk crystals, r²SCAN+rVV10 missed two of our marks. Taking a top under the free atom's energy plus 0.3 eV as passable, it gave 4 of 5 reported outcomes (3 of them inferred with DFT's help), but not the only one that was blocked, Au at bilayer silica. For K on graphene it gave a binding 46% (0.46 eV) stronger, and a height just over 7% lower, than those on graphite, against marks of 25% and 7%. It met our marks on 6 bond lengths in graphene's holes (1.2% off on average; 4 are EXAFS fits of N-doped carbon powders) and on adatoms' sites and magnetism (5 of 6 right, but not Co's site). The search can miss a lower path or minimum. A second one, with other random starts and twice the effort, moved 5 of 58 random cases' barriers by over 0.1 eV: one down by 0.4 eV (53%), and four up by 8 to 14%. Another learned potential led DFT to a barrier over 0.1 eV lower in 2 of 27 (by 4 to 5%), and to such a deeper minimum in 1 of 28 (by 7% of its binding). Cells about twice as large moved 10 barriers by 0.05 eV on average (1.5% of their mean, but 45% of the smallest), and their binding energies by up to 7%, though the cases that depend most on the k-mesh weren't among them. In 4 cases VASP, on the same structures, differed by up to 0.02 eV in the barrier (at most 8%) and up to 0.13 eV in the binding energy (29% of that one)."], "members": [{"member": "O in place of one Se of the upper face", "r²SCAN+rVV10": 2.86, "HSE06+rVV10": 2.52, "rev-vdW-DF2": 3.38, "RPBE": 2.1}, {"member": "no defect", "note": "In r²SCAN+rVV10 a minimum with an atom of the sheet out of its place lies 0.08 eV deeper.", "r²SCAN+rVV10": 2.47, "HSE06+rVV10": 2.18, "rev-vdW-DF2": 2.8, "RPBE": 1.91}, {"member": "one Mo vacancy", "r²SCAN+rVV10": 10.48, "HSE06+rVV10": 10.57, "rev-vdW-DF2": 10.77, "RPBE": 9.48}, {"member": "one Se vacancy in the upper face", "r²SCAN+rVV10": 4.93, "HSE06+rVV10": 4.75, "rev-vdW-DF2": 5.09, "RPBE": 4.03}, {"member": "two Se vacancies, one in each face and as close as they can be", "r²SCAN+rVV10": 4.7, "HSE06+rVV10": 4.5, "rev-vdW-DF2": 4.91, "RPBE": 3.88}, {"member": "a vacancy of one Mo and three of its Se neighbours (cut from the upper face)", "note": "The top is a crossing of two electronic states, and not a smooth saddle. Other functionals would put that crossing elsewhere, so their single points there are probably too low. At the top an electronic state lies 0.07 eV under the one that the band followed. Its energy is given, though the structure isn't that state's own saddle.", "r²SCAN+rVV10": 6.9, "HSE06+rVV10": 6.51, "rev-vdW-DF2": 7.34, "RPBE": 6.19}, {"member": "two neighbouring empty Se columns", "r²SCAN+rVV10": 5.77, "HSE06+rVV10": 5.23, "rev-vdW-DF2": 6.3, "RPBE": 5.09}]}]}